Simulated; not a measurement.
{"formula": "KRhUS3", "space_group": "Cmcm", "property": "Bader charges", "method": {"name": "r²SCAN, with Bader's analysis of the density", "program": "our DFT code", "known_error": "In our tests on over 100 crystals, our DFT code's and VASP's mean charges of an element differed by 0.01 e in the median, and by about 0.3 e at most, in perchlorates, where our DFT code's match a calculation with all the electrons."}, "notes": ["Sites are numbered by element in the order of the structure's list, and are given only where an element's atoms differ by 0.05 e or more.", "A Bader charge is not an oxidation state: in a salt it's usually smaller, and in an alloy it also counts how the atoms share the space.", "Our own script averages the atoms' charges, and gives any maximum of the density on a bond between two like atoms of a non-metal or metalloid to those atoms.", "Electrons between the atoms, as in an electride, count as an atom's unless the density has a maximum there.", "The values leave out spin–orbit coupling.", "The remaining notes are on the crystal's structure and ground state.", "A partly filled 5f shell has several states in r²SCAN, and a calculation can end in one that is up to 0.1 eV per atom above the lowest, with another gap and another ranking of the magnetic orders.", "The ground state's moments on uranium are the spins alone, without the orbital moments that spin–orbit coupling brings. The real moments on uranium, and their order, may be quite different, or they may vanish.", "r²SCAN puts the filled 5f levels of uranium too high and the empty ones too low, which can close a gap, and then makes its magnetic order unreliable.", "r²SCAN can give a metal moments that are too large, or that the real one lacks, and can choose the wrong order."], "caution": "The crystal's structure or ground state is in some doubt; see the notes after the results.", "structure": {"cell": {"a": 3.73, "b": 14.517, "c": 10.159}, "sites": [["K", "4c", 0, 0.2558, 0.25], ["Rh", "4c", 0, 0.5312, 0.25], ["U", "4a", 0, 0, 0], ["S", "4c", 0, 0.9365, 0.25], ["S", "8f", 0, 0.3722, 0.5572]], "relaxed_in": "r²SCAN", "starting_structure": "a calculated one from the Alexandria database"}, "values": {"mean_charges_e": {"K": 0.83, "Rh": 0.03, "U": 1.98, "S": -0.95}, "charges_of_unlike_sites_e": {"S1": -0.83, "S2": -1.01}, "mean_basin_volumes_Å3": {"K": 20.7, "Rh": 18.1, "U": 18.2, "S": 26.8}}, "ground_state": {"method": "r²SCAN", "program": "our DFT code", "energy_above_hull_meV_per_atom": 47, "magnetic_order": "ferromagnetic", "kind_of_order_is_decided_in_this_method": false}, "notes_on_the_results": {"notes": ["The remaining notes are on the crystal's structure and ground state.", "The magnetic order is undecided, since the lowest states are too close to rank with confidence."]}, "run_times": {"this_property": ["Our DFT code, r²SCAN single point with Bader charges (12 atoms, 432 k-points, spin-polarised): 69 s on 16 vCPUs (Intel Xeon)."]}}